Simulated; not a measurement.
{"case": "Se in place of Si at the interface of MoSi₂(001) on Si(110)", "method": "The results below are calculated by density functional theory, and not measured. Each follows the name of its functional. The learned potential PET-MAD relaxed 236 starting structures. From its lowest, undistorted sites and displacements of the best, r²SCAN in our DFT code (PAW, 500 eV, Gaussian smearing of 0.1 eV) relaxed 24 to 0.02 eV/Å on a shifted 3×3 k-mesh, and gave the listed sites' values on 6×5. The slab has a dipole correction. Its two ends are held, at the distance that PET-MAD's relaxation or else the clean cell gave, unless r²SCAN's stress across it was over 0.3 GPa and so reset that. HSE06, also in our DFT code, ran on the whole cell at r²SCAN's structures. Its value is its difference from r²SCAN on 4×3, added to r²SCAN's. Taking that on 3×3 instead moves the energies and shifts that are given by up to 0.03 eV. For 4 of HSE06's sites our DFT code warned that a state with a gap or unpaired electrons might lie lower, which wasn't pursued. Band edges are the bulk crystal's in the same functional, placed in the cell by the potential at its atoms. For the lower density, only each region's lowest site, and any undistorted rival of a distorted one, were relaxed again by r²SCAN in a wider cell, with spin where they had it and values on 3×3. The meshes leave a change of under about 0.03 eV between the densities unresolved. A site has spin only where a moment is given. Nothing has spin–orbit coupling.", "check_against_measurements": "This method failed its check against measurements: r²SCAN missed 14 segregation and partition energies at silicides and germanides by 0.46 eV (root mean square), against 0.28 eV for guessing zero, though nearly all of those rest on one study each and about half weren't at equilibrium. Its shifts at the lowest site missed 22 measured changes in the effective barrier, mostly at unknown densities of dopant, by 0.26 eV, against 0.29 eV for guessing no change, and had the right sign for only 11 of the 15 that were 0.1 eV or more. No measurement tested the segregation energy from the semiconductor's interior, which site is lowest, the barriers themselves, or any value in HSE06 or at the lower density.", "numerical_checks": "In 24 cases at contacts, r²SCAN single points in VASP came within 0.08 eV of our DFT code's for one segregation energy each and any shift, and a finer k-mesh moved those by up to 0.04 eV. A longer search found no lower site for that energy but for a form of Se in Si that only a dense sheet can take. A slab thinner by a fifth moved four dopants' energies at one contact by up to 0.07 eV from the semiconductor's interior and 0.13 eV from the metal's.", "limits": "This is one ordered interface at 0 K, with one dopant atom in each cell. It has no steps, dislocations, vacancies, clusters or second phases, which can dominate a real sample, and nothing tests whether so much of the dopant would dissolve.", "interface": "Calculated figures here are r²SCAN's, unless another method is named. MoSi₂ (C11b, space group I4/mmm, with a = 3.20 and c = 7.82 Å before straining) is laid with its (001) face on Si(110), and its [0 1 0] direction along the semiconductor's [1 −1 1]. The semiconductor has r²SCAN's own lattice, and the contact is strained to fit it, by −1.8% along that direction and +4.1% across it. That leaves it under a mean tension of 3.4 GPa, which a relaxed film lacks. That stress lowers a dopant's energy inside the contact by about 0.11 eV for each 5 Å³ that it adds, and does the opposite for one that shrinks the crystal. This orientation was picked because it fits a small cell, and needn't be the one in which a real film grows. The Si ends in a plane of 4 Si (a whole one has 6). The next plane has 3 Si, and the one over it 6 Mo. The bonds from the semiconductor to the contact, up to 1.2 times the sum of the covalent radii, are 12 Si–Mo of 2.51 to 2.69 Å and 6 Si–Si of 2.34 to 2.65 Å. The slab has 29 Å of the semiconductor under 16 Å of the contact. The contact's far face is held on the strained crystal's sites, and is bare. Hydrogen closes every bond of the semiconductor's far face. The learned potential PET-MAD searched over where each crystal ends and how the two lie, with single atoms of Mo and Si added or removed, and r²SCAN relaxed 5 of its lowest structures. The lowest of those was taken. Short anneals with that potential then found no lower arrangement of the same atoms. The search may have missed a lower structure, and kept only abrupt ones, so any mixing or further reaction of the two crystals is left out. The structure wasn't compared with a measured one.", "definitions": "The segregation energy is that of the cell with Se on the lowest site found at the interface, less that with it on the lowest found in one side's interior, both in place of Si. It is negative where the dopant prefers the interface, which reaches from about 3.3 Å under the boundary to 3.4 Å over it. The boundary is the height at which Si, below, meets MoSi₂. The energies in sites count from that lowest site at the interface. Every cell is neutral and has one dopant, so in an interior too the dopants form a sheet. Its carriers can pass to the other side, 1 to 2 nm away, so that reference isn't a bulk crystal's at a set Fermi level. The shift is the doped cell's barrier for electrons less the clean cell's, from the electrostatic potential at the deep atoms of each side, so that it includes any band bending in the first 1 to 2 nm. The barrier for holes changes by as much the other way. A barrier lies between the Fermi level and a band edge of bulk Si, and is negative where the Fermi level is in that band. Se was also tried in place of Mo or as an interstitial, with DFT only where the potential put that near the lowest. Sites that replace different atoms are compared at the chemical potentials that the crystals Si and MoSi₂ set.", "warnings": ["In r²SCAN the fit leaves MoSi₂ under a mean tension of 3.4 GPa, which can move a misfitting dopant's energy there by tenths of an eV from a relaxed film's.", "Some of these results are doubtful; see the notes after them."], "dopant_density_in_1e14_per_cm2": 1.59, "segregation_energy_eV": {"from the interior of Si": {"r2SCAN": -1.47, "HSE06": -1.68}, "from the interior of MoSi₂": {"r2SCAN": -1.57, "HSE06": -1.61}}, "electron_barrier_shift_eV": {"r2SCAN": -0.15, "HSE06": -0.12}, "lowest_site_at_the_interface": {"relaxed_in": "r2SCAN", "place": "the first atomic layer of Si", "sort": "in place of Si", "height_over_the_boundary_A": -0.6, "neighbours": "3 Si at 2.40 to 2.42 Å and 2 Mo at 2.62 to 2.64 Å", "replaces_atom": 82}, "partition_energy_eV": {"inside MoSi₂ less inside Si": {"r2SCAN": 0.11, "HSE06": -0.08}}, "barriers_eV": {"r2SCAN": {"clean": {"for electrons": 0.54, "for holes": 0.24}, "doped": {"for electrons": 0.39, "for holes": 0.39}}, "HSE06": {"clean": {"for electrons": 0.7, "for holes": 0.45}, "doped": {"for electrons": 0.58, "for holes": 0.57}}}, "at_a_lower_density_in_r2SCAN": {"dopant_density_in_1e14_per_cm2": 0.8, "segregation_energy_eV": {"from the interior of Si": -1.45, "from the interior of MoSi₂": -1.58}, "electron_barrier_shift_eV": -0.04, "neighbours_at_the_interface": "3 Si at 2.40 to 2.44 Å and 2 Mo at 2.61 to 2.63 Å"}, "sites": [{"relaxed_in": "r2SCAN", "place": "the interior of Si", "sort": "in place of Si", "height_over_the_boundary_A": -15.7, "neighbours": "4 Si at 2.53 to 2.55 Å", "replaces_atom": 45, "counts_as_the_interface": false, "energy_eV": {"r2SCAN": 1.47, "HSE06": 1.68}, "raises_the_upper_ends_levels_against_the_lowers_by_eV": {"r2SCAN": 0.59}}, {"relaxed_in": "r2SCAN", "place": "the fifth atomic layer of Si", "sort": "in place of Si", "height_over_the_boundary_A": -8.1, "neighbours": "4 Si at 2.49 to 2.56 Å", "replaces_atom": 73, "counts_as_the_interface": false, "energy_eV": {"r2SCAN": 1.32}, "raises_the_upper_ends_levels_against_the_lowers_by_eV": {"r2SCAN": 0.53}}, {"relaxed_in": "r2SCAN", "place": "the second atomic layer of Si", "sort": "in place of Si", "height_over_the_boundary_A": -2.4, "neighbours": "3 Si at 2.37 to 2.50 Å", "replaces_atom": 90, "counts_as_the_interface": true, "energy_eV": {"r2SCAN": 0.34, "HSE06": 0.36}, "electron_barrier_shift_eV": {"r2SCAN": -0.5, "HSE06": -0.6}}, {"relaxed_in": "r2SCAN", "place": "the first atomic layer of Si", "sort": "in place of Si", "height_over_the_boundary_A": -1.0, "neighbours": "2 Si at 2.38 Å and 1 Mo at 2.61 Å", "replaces_atom": 82, "moved_off_that_site_A": 1.0, "counts_as_the_interface": true, "energy_eV": {"r2SCAN": 0.19}, "electron_barrier_shift_eV": {"r2SCAN": -0.02}}, {"relaxed_in": "r2SCAN", "place": "the first atomic layer of Si", "sort": "in place of Si", "height_over_the_boundary_A": -0.6, "neighbours": "3 Si at 2.40 to 2.42 Å and 2 Mo at 2.62 to 2.64 Å", "replaces_atom": 82, "counts_as_the_interface": true, "energy_eV": {"r2SCAN": 0.0, "HSE06": 0.0}, "electron_barrier_shift_eV": {"r2SCAN": -0.15, "HSE06": -0.12}}, {"relaxed_in": "r2SCAN", "place": "the first atomic layer of Si", "sort": "in place of Si", "height_over_the_boundary_A": -0.4, "neighbours": "1 Si at 2.36 Å and 2 Mo at 2.61 to 2.69 Å", "replaces_atom": 101, "moved_off_that_site_A": 0.6, "counts_as_the_interface": true, "energy_eV": {"r2SCAN": 0.16}, "electron_barrier_shift_eV": {"r2SCAN": -0.1}}, {"relaxed_in": "r2SCAN", "place": "the first atomic layer of Si", "sort": "in place of Si", "height_over_the_boundary_A": -0.3, "neighbours": "2 Si at 2.41 to 2.99 Å and 4 Mo at 2.64 to 3.13 Å", "replaces_atom": 101, "counts_as_the_interface": true, "energy_eV": {"r2SCAN": 0.16}, "electron_barrier_shift_eV": {"r2SCAN": -0.14}}, {"relaxed_in": "r2SCAN", "place": "the interior of MoSi₂", "sort": "in place of Si", "height_over_the_boundary_A": 8.0, "neighbours": "5 Mo at 2.60 to 2.65 Å", "replaces_atom": 162, "counts_as_the_interface": false, "energy_eV": {"r2SCAN": 1.57, "HSE06": 1.61}}], "change_in_an_electrons_potential_energy": {"about": "In r²SCAN, with the dopant on that lowest site: the median over the other atoms in slices of 4 Å, against the deep atoms of Si.", "height_over_the_boundary_A": [-29, -26, -22, -19, -15, -10, -6, -2, 2, 6, 11, 14], "eV": [0.0, 0.0, 0.0, 0.0, 0.0, 0.0, -0.01, 0.01, 0.12, 0.15, 0.15, 0.16]}, "structures": {"about": "Cartesian positions in Å, both relaxed in r²SCAN. The doped one has the lowest site at the interface, and began from PET-MAD's relaxed structure. Atoms count from 1.", "cell": [[3.8496, 5.4442, 0.0], [-7.6993, 5.4442, 0.0], [0.0, 0.0, 59.1566]], "boundary_z": 36.88, "held_atoms": [1, 2, 3, 4, 13, 14, 15, 16, 25, 26, 27, 28, 37, 38, 39, 40, 41, 42, 139, 140, 146, 147, 153, 154, 160, 161, 167, 168, 174, 175], "clean": ["Si -1.929 8.173 7.717", "Si -3.854 4.068 7.717", "Si -3.854 5.441 9.626", "Si -1.930 6.800 9.626", "Si -1.930 8.162 11.548", "Si -3.855 4.079 11.548", "Si -3.855 5.440 13.472", "Si -1.930 6.802 13.472", "Si -1.931 8.162 15.397", "Si -3.856 4.079 15.397", "Si -3.856 5.440 17.321", "Si -1.931 6.801 17.321", "Si 1.920 2.729 7.718", "Si -3.854 9.513 7.718", "Si 3.845 5.441 9.627", "Si -5.779 6.801 9.627", "Si 1.920 2.718 11.550", "Si -3.855 9.524 11.550", "Si 3.844 5.440 13.474", "Si -5.780 6.802 13.475", "Si 1.919 2.718 15.400", "Si -3.855 9.524 15.400", "Si 3.843 5.440 17.326", "Si -5.781 6.802 17.327", "Si -1.929 2.729 7.718", "Si -0.005 4.069 7.718", "Si -0.005 5.441 9.627", "Si 1.920 6.801 9.627", "Si -1.930 2.718 11.550", "Si -0.005 4.079 11.550", "Si -0.006 5.440 13.475", "Si 1.919 6.802 13.474", "Si -1.931 2.718 15.400", "Si -0.006 4.079 15.400", "Si -0.007 5.439 17.327", "Si 1.918 6.801 17.326", "H -1.929 7.306 6.500", "H -3.854 4.936 6.500", "H -5.779 7.306 6.501", "H -3.854 10.380 6.501", "H -1.928 1.861 6.502", "H -0.005 4.937 6.502", "Si -1.932 8.162 19.245", "Si -3.857 4.079 19.245", "Si -3.857 5.440 21.168", "Si -1.932 6.801 21.168", "Si -1.932 8.162 23.090", "Si -3.858 4.078 23.090", "Si -3.858 5.441 25.010", "Si -1.933 6.800 25.010", "Si -1.932 8.163 26.928", "Si -3.859 4.078 26.928", "Si 1.918 2.718 19.253", "Si -3.856 9.524 19.252", "Si 3.843 5.441 21.178", "Si -5.781 6.803 21.180", "Si 1.918 2.720 23.109", "Si -3.856 9.526 23.105", "Si 3.845 5.444 25.032", "Si -5.779 6.807 25.038", "Si 1.922 2.727 26.969", "Si -3.851 9.534 26.961", "Si -1.932 2.717 19.252", "Si -0.007 4.079 19.253", "Si -0.008 5.438 21.181", "Si 1.917 6.800 21.178", "Si -1.934 2.715 23.105", "Si -0.009 4.077 23.109", "Si -0.011 5.434 25.038", "Si 1.914 6.797 25.032", "Si -1.941 2.706 26.961", "Si -0.015 4.069 26.969", "Si -3.862 5.448 28.839", "Si -1.931 6.793 28.839", "Si -1.930 8.166 30.740", "Si -3.863 4.074 30.740", "Si -3.856 5.453 32.639", "Si -1.938 6.787 32.639", "Si -1.979 8.250 34.465", "Si -3.817 3.989 34.465", "Si -0.974 8.842 37.241", "Si -2.158 7.004 36.428", "Si 0.004 0.014 28.887", "Si -5.772 6.827 28.908", "Si 1.944 2.757 30.845", "Si -3.827 9.559 30.819", "Si 0.040 0.091 32.716", "Si -5.726 6.874 32.796", "Si 2.008 2.859 34.716", "Si -3.801 9.745 34.688", "Si -5.414 7.836 37.021", "Si -0.020 5.413 28.908", "Si 1.903 6.782 28.887", "Si -1.967 2.681 30.819", "Si -0.039 4.039 30.845", "Si -0.069 5.366 32.796", "Si 1.865 6.705 32.716", "Si -1.995 2.494 34.688", "Si -0.105 3.936 34.716", "Si -0.383 4.403 37.021", "Si -2.190 1.627 36.955", "Mo -5.230 5.653 38.334", "Si -5.141 5.675 40.923", "Si -2.899 6.119 39.509", "Mo -3.545 10.658 42.209", "Si -5.149 5.666 43.488", "Mo -2.556 3.829 38.359", "Si -2.568 3.867 40.921", "Si -0.334 4.302 39.590", "Mo -0.974 8.842 42.215", "Si -2.575 3.848 43.487", "Mo -0.003 2.035 38.322", "Si -0.007 2.038 40.911", "Si -5.464 7.937 39.590", "Mo 1.596 7.025 42.209", "Si -0.013 2.033 43.492", "Mo -3.242 8.410 38.359", "Si -3.230 8.372 40.921", "Si -0.974 8.842 39.658", "Mo -5.474 7.936 42.212", "Si -3.223 8.391 43.487", "Mo -0.568 6.586 38.334", "Si -0.657 6.564 40.923", "Si -2.225 1.585 39.587", "Mo -2.899 6.119 42.192", "Si -0.650 6.572 43.488", "Mo 1.905 4.759 38.322", "Si 1.908 4.757 40.911", "Si -3.573 10.654 39.587", "Mo -0.325 4.303 42.212", "Si 1.914 4.761 43.492", "Si -3.639 5.235 36.429", "Si -3.608 10.611 36.955", "Si -3.542 10.656 44.826", "Mo 1.913 4.758 46.110", "Si 1.913 4.757 48.728", "Si -3.541 10.656 47.395", "Mo -0.332 4.304 50.020", "Si -0.333 4.304 52.657", "Si 1.913 4.757 51.324", "Si -0.974 8.841 44.827", "Mo -3.220 8.387 46.106", "Si -3.220 8.387 48.728", "Si -0.974 8.841 47.394", "Mo -5.466 7.933 50.020", "Si -5.466 7.933 52.657", "Si -3.220 8.387 51.324", "Si 1.593 7.026 44.826", "Mo -0.654 6.573 46.106", "Si -0.654 6.573 48.728", "Si 1.592 7.026 47.395", "Mo -2.899 6.119 50.019", "Si -2.899 6.118 52.657", "Si -0.653 6.572 51.324", "Si -5.467 7.934 44.827", "Mo -0.012 2.036 46.110", "Si -0.012 2.036 48.728", "Si -5.465 7.934 47.395", "Mo 1.592 7.025 50.021", "Si 1.592 7.026 52.657", "Si -0.012 2.035 51.324", "Si -2.899 6.119 44.822", "Mo -5.144 5.665 46.106", "Si -5.145 5.665 48.728", "Si -2.899 6.119 47.393", "Mo -3.541 10.656 50.021", "Si -3.541 10.655 52.657", "Si -5.145 5.665 51.324", "Si -0.331 4.304 44.827", "Mo -2.578 3.851 46.106", "Si -2.578 3.850 48.728", "Si -0.333 4.304 47.395", "Mo -0.974 8.841 50.018", "Si -0.974 8.841 52.657", "Si -2.578 3.850 51.324"], "doped": ["Si -1.929 8.173 7.718", "Si -3.854 4.068 7.718", "Si -3.854 5.441 9.627", "Si -1.930 6.800 9.627", "Si -1.930 8.165 11.547", "Si -3.855 4.081 11.549", "Si -3.856 5.445 13.470", "Si -1.931 6.807 13.471", "Si -1.932 8.170 15.393", "Si -3.857 4.087 15.394", "Si -3.858 5.451 17.316", "Si -1.933 6.812 17.317", "Si 1.920 2.729 7.719", "Si -3.854 9.513 7.719", "Si 3.845 5.441 9.628", "Si -5.779 6.801 9.628", "Si 1.919 2.721 11.549", "Si -3.855 9.526 11.551", "Si 3.843 5.445 13.473", "Si -5.781 6.807 13.474", "Si 1.917 2.726 15.398", "Si -3.857 9.532 15.398", "Si 3.842 5.450 17.322", "Si -5.782 6.812 17.323", "Si -1.929 2.729 7.719", "Si -0.005 4.069 7.720", "Si -0.005 5.441 9.628", "Si 1.920 6.801 9.628", "Si -1.930 2.721 11.549", "Si -0.006 4.082 11.551", "Si -0.007 5.445 13.473", "Si 1.919 6.807 13.473", "Si -1.932 2.725 15.397", "Si -0.007 4.087 15.399", "Si -0.008 5.450 17.323", "Si 1.917 6.812 17.323", "H -1.929 7.306 6.501", "H -3.854 4.936 6.501", "H -5.779 7.306 6.503", "H -3.854 10.380 6.502", "H -1.928 1.861 6.503", "H -0.005 4.937 6.503", "Si -1.933 8.175 19.238", "Si -3.858 4.092 19.239", "Si -3.859 5.456 21.159", "Si -1.934 6.816 21.161", "Si -1.934 8.181 23.079", "Si -3.859 4.097 23.080", "Si -3.859 5.463 24.996", "Si -1.934 6.820 24.998", "Si -1.933 8.188 26.911", "Si -3.860 4.101 26.911", "Si 1.916 2.731 19.248", "Si -3.858 9.537 19.248", "Si 3.841 5.456 21.172", "Si -5.783 6.819 21.175", "Si 1.917 2.738 23.102", "Si -3.857 9.544 23.099", "Si 3.843 5.465 25.024", "Si -5.781 6.828 25.032", "Si 1.921 2.751 26.962", "Si -3.852 9.557 26.954", "Si -1.934 2.730 19.246", "Si -0.009 4.092 19.249", "Si -0.010 5.454 21.175", "Si 1.915 6.816 21.173", "Si -1.936 2.733 23.098", "Si -0.011 4.095 23.103", "Si -0.013 5.455 25.032", "Si 1.912 6.818 25.025", "Si -1.942 2.730 26.952", "Si -0.016 4.092 26.964", "Si -3.864 5.475 28.817", "Si -1.931 6.817 28.818", "Si -1.929 8.197 30.710", "Si -3.861 4.104 30.713", "Si -3.862 5.487 32.603", "Si -1.932 6.805 32.600", "Si -1.987 8.416 34.277", "Si -3.774 4.036 34.424", "Si -0.936 8.867 37.319", "Se -2.175 7.091 36.278", "Si 0.003 0.040 28.880", "Si -5.774 6.854 28.902", "Si 1.941 2.785 30.843", "Si -3.828 9.587 30.813", "Si 0.037 0.126 32.708", "Si -5.726 6.908 32.798", "Si 2.012 2.882 34.730", "Si -3.832 9.805 34.700", "Si -5.489 7.859 37.049", "Si -0.020 5.439 28.903", "Si 1.902 6.808 28.880", "Si -1.968 2.709 30.810", "Si -0.041 4.070 30.846", "Si -0.060 5.388 32.808", "Si 1.865 6.740 32.711", "Si -1.992 2.513 34.692", "Si -0.102 3.952 34.731", "Si -0.355 4.304 37.066", "Si -2.169 1.649 36.961", "Mo -5.211 5.659 38.325", "Si -5.147 5.676 40.929", "Si -2.904 6.110 39.525", "Mo -3.540 10.652 42.218", "Si -5.148 5.663 43.493", "Mo -2.552 3.843 38.364", "Si -2.562 3.858 40.933", "Si -0.321 4.288 39.609", "Mo -0.981 8.829 42.210", "Si -2.576 3.844 43.492", "Mo -0.024 1.999 38.354", "Si -0.013 2.024 40.922", "Si -5.470 7.947 39.604", "Mo 1.591 7.018 42.218", "Si -0.014 2.029 43.496", "Mo -3.225 8.383 38.330", "Si -3.237 8.370 40.924", "Si -0.967 8.841 39.687", "Mo -5.469 7.928 42.219", "Si -3.223 8.383 43.494", "Mo -0.591 6.587 38.307", "Si -0.649 6.552 40.920", "Si -2.250 1.576 39.597", "Mo -2.899 6.115 42.191", "Si -0.653 6.566 43.494", "Mo 1.909 4.758 38.351", "Si 1.911 4.756 40.918", "Si -3.565 10.624 39.598", "Mo -0.329 4.301 42.220", "Si 1.915 4.755 43.497", "Si -3.641 5.167 36.435", "Si -3.609 10.623 36.978", "Si -3.542 10.651 44.831", "Mo 1.913 4.754 46.115", "Si 1.913 4.755 48.730", "Si -3.541 10.652 47.398", "Mo -0.332 4.302 50.023", "Si -0.333 4.304 52.657", "Si 1.913 4.757 51.324", "Si -0.975 8.836 44.834", "Mo -3.220 8.383 46.109", "Si -3.220 8.385 48.730", "Si -0.975 8.837 47.398", "Mo -5.466 7.931 50.023", "Si -5.466 7.933 52.657", "Si -3.220 8.387 51.324", "Si 1.592 7.021 44.831", "Mo -0.655 6.569 46.110", "Si -0.654 6.570 48.731", "Si 1.592 7.022 47.398", "Mo -2.899 6.117 50.022", "Si -2.899 6.118 52.657", "Si -0.653 6.572 51.324", "Si -5.468 7.930 44.831", "Mo -0.012 2.032 46.115", "Si -0.012 2.033 48.730", "Si -5.466 7.931 47.398", "Mo 1.592 7.024 50.024", "Si 1.592 7.026 52.657", "Si -0.012 2.035 51.324", "Si -2.900 6.114 44.826", "Mo -5.144 5.661 46.109", "Si -5.145 5.663 48.730", "Si -2.899 6.116 47.396", "Mo -3.541 10.654 50.024", "Si -3.541 10.655 52.657", "Si -5.145 5.665 51.324", "Si -0.331 4.299 44.832", "Mo -2.580 3.848 46.108", "Si -2.578 3.848 48.730", "Si -0.333 4.301 47.398", "Mo -0.974 8.839 50.020", "Si -0.974 8.841 52.657", "Si -2.578 3.850 51.324"]}, "notes_on_the_results": {"warnings": ["On some of the other sites r²SCAN's Fermi level reaches a band edge, which limits their shifts.", "In r²SCAN a site about halfway to the interior of Si differs from the like site there by −0.14 eV, so that reference depends on its depth or its neighbours."]}, "run_times": ["r²SCAN relaxation in our DFT code, 30 runs (175 to 350 atoms): 216 to 615 s each on 16 vCPUs (AMD EPYC, Intel Xeon).", "search of the dopant's sites with the learned potential PET-MAD (175 atoms): 459 s on 16 vCPUs (Intel Xeon).", "r²SCAN single point in our DFT code, 22 runs (2 to 175 atoms): 3 to 757 s each on 16 vCPUs (AMD EPYC, Intel Xeon).", "HSE06 single point in our DFT code, 10 runs (175 atoms): 222 to 469 s each on 32 vCPUs (AMD EPYC, Intel Xeon).", "r²SCAN single point in our DFT code, 4 runs (350 atoms): 245 to 350 s each on 32 vCPUs (AMD EPYC).", "r²SCAN band edges of a bulk crystal in our DFT code, 2 runs (2 atoms): 5 s each on 16 vCPUs (AMD EPYC).", "HSE06 band edges of a bulk crystal in our DFT code (2 atoms): 7 s on 16 vCPUs (AMD EPYC)."]}